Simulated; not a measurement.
{"formula": "Nb4GaSb2", "space_group": "I4/mcm", "property": "relaxed structure and formation energy", "method": {"name": "r²SCAN", "program": "dft", "known_error": "On compounds other than oxides and halides in our tests, it missed measured formation enthalpies by 0.06 eV per atom and volumes by 1.6% on average. Its competing phases and elements may have used any of our builds. Put on one zero, their energies agreed within 0.13 meV per atom in nine of ten, but about one magnetic run in fifty ended in another state."}, "notes": ["A learned potential took the relaxation's first steps, and DFT finished it. No distortion of lower symmetry was looked for, except any that an order of spins or orbitals brings, so the crystal may be unstable against one.", "The values with spin–orbit coupling rest on a further run, with no atom moved. All the others leave it out.", "The hull is built from a list of measured and predicted phases of these elements, in the same method. Most of those were relaxed by a learned potential and then loosely by DFT, which in a few left the potential's cell as it was.", "In our tests the cohesive energies of 22 transition metals missed by 0.4 eV per atom on average, and a compound carries its elements' errors in proportion.", "The states at the Fermi level are averaged over about 0.1 eV.", "The formation energy is relative to bcc Nb, α-Ga and rhombohedral Sb.", "Our list of phases has no other structure of this formula, so none was compared."], "structure": {"cell": {"a": 10.478, "c": 4.986}, "sites": [["Nb", "16k", 0.0862, 0.2102, 0], ["Ga", "4a", 0, 0, 0.25], ["Sb", "8h", 0.1432, 0.6432, 0]], "relaxed_in": "r²SCAN", "before_relaxation": {"source": "a guess, made by putting other elements into another crystal's structure, and relaxing or resizing it with learned potentials", "space_group": "I4/mcm", "cell": {"a": 10.524, "c": 4.966}, "sites": [["Nb", "16k", 0.0846, 0.2111, 0], ["Ga", "4a", 0, 0, 0.25], ["Sb", "8h", 0.1449, 0.6449, 0]]}}, "values": {"formation_energy_eV_per_atom": -0.403, "energy_above_hull_meV_per_atom": 0, "cohesive_energy_eV_per_atom": 5.21, "band_gap_eV": 0.0, "states_at_fermi_level_per_eV_per_atom": 0.33, "unenhanced_sommerfeld_coefficient_mJ_per_K2_per_mol_of_atoms": 0.78, "density_g_per_cm3": 8.31, "volume_Å3_per_atom": 19.55, "magnetic_order": "none", "formation_energy_with_spin_orbit_eV_per_atom": -0.403, "band_gap_with_spin_orbit_eV": 0.0, "states_at_fermi_level_with_spin_orbit_per_eV_per_atom": 0.35, "dimensions_of_bonding": 3, "is_polar": false, "nearest_neighbours_Å": {"Ga–Ga": 2.49, "Nb–Ga": 2.69, "Nb–Sb": 2.85}, "neighbours": {"Nb": "2 Ga at 2.69 Å, 4 Sb (1 at 2.85, 1 at 2.92 and 2 at 2.99 Å) and 7 Nb at 3.02 to 3.37 Å", "Ga": "2 Ga at 2.49 Å and 8 Nb at 2.69 Å", "Sb": "8 Nb (2 at 2.85, 2 at 2.92 and 4 at 2.99 Å)"}, "shortest_distances_of_other_pairs_Å": {"Sb–Sb": 3.9}, "lowest_mixture_of_other_formulas": [{"formula": "Nb5Ga2Sb", "space_group": "I4/mcm", "share_of_atoms": 0.571, "formation_energy_eV_per_atom": -0.432, "structure_is_from": "Alexandria"}, {"formula": "Nb5Sb4", "space_group": "I4/m", "share_of_atoms": 0.321, "formation_energy_eV_per_atom": -0.367, "structure_is_from": "the Materials Project"}, {"formula": "NbSb2", "space_group": "C2/m", "share_of_atoms": 0.107, "formation_energy_eV_per_atom": -0.319, "structure_is_from": "the Materials Project"}], "energy_above_that_mixture_meV_per_atom": -3}, "notes_on_the_results": {"notes": ["The relaxed crystal is itself among the listed phases, one built by analogy with a form of V₄SiSb₂.", "No lower state came from starting with parallel spins."]}, "run_times": {"relaxation_and_ground_state": ["The learned potential PET-MAD, first guess at the structure, which DFT may not use (14 atoms): 16 s on 4 vCPUs (AMD EPYC).", "r²SCAN single point, 5 runs (14 atoms): from 10 s (160 k-points, light settings) to 21 s (160 k-points, spin-polarised, light settings) on 4 vCPUs (AMD EPYC), summing to 79 s.", "r²SCAN relaxation (14 atoms, 160 k-points, 5 steps): 13 s on 16 vCPUs (AMD EPYC).", "r²SCAN single point with band energies (14 atoms, 160 k-points, bands at 129 k-points): 15 s on 16 vCPUs (AMD EPYC).", "r²SCAN single point with density of states (14 atoms, 81 k-points, 648-point k-mesh for the density of states): 10 s on 16 vCPUs (AMD EPYC).", "r²SCAN+SOC single point with density of states (14 atoms, 81 k-points, 648-point k-mesh for the density of states): 29 s on 16 vCPUs (AMD EPYC).", "Together these used 24 vCPU-minutes."]}}